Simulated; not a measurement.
{"formula": "Sc3AuAl3Ge2", "space_group": "P-62m", "property": "plasma frequency and Fermi velocity", "method": {"name": "r²SCAN", "program": "The DFT code and BoltzTraP2 26.3.1", "known_error": "In our tests on 28 metals, its plasma frequencies missed the measured ones by 13% in the median and were mostly too high, most of all in the magnets Fe and FeSn, at 1.7 and 2.6 times the measured."}, "notes": ["BoltzTraP2 interpolated the bands from 126 irreducible k-points. The sums over the Fermi surface are at 300 K, without spin–orbit coupling. The plasma frequency is Drude's, unscreened. All electrons are taken to have one mean free path λ, which isn't calculated. Correlations that make electrons heavier are left out."], "structure": {"cell": {"a": 6.753, "c": 4.073}, "sites": [["Sc", "3f", 0.4165, 0, 0], ["Au", "1a", 0, 0, 0], ["Al", "3g", 0.7562, 0, 0.5], ["Ge", "2d", "1/3", "2/3", 0.5]], "relaxed_in": "r²SCAN", "starting_structure": "a calculated one from the Open Quantum Materials Database"}, "values": {"plasma_frequency_eV": 3.23, "rms_fermi_velocity_1e5_m_per_s": 3.37, "resistivity_times_mean_free_path_1e-16_ohm_m2": 17.6, "lowest_plasma_frequency_eV": 2.07, "highest_plasma_frequency_eV": 3.68, "resistivity_times_mean_free_path_along_best_axis_1e-16_ohm_m2": 13.9, "resistivity_times_mean_free_path_along_worst_axis_1e-16_ohm_m2": 37.9}, "ground_state": {"method": "r²SCAN", "program": "dft", "energy_above_hull_meV_per_atom": 0, "magnetic_order": "none"}, "notes_on_the_results": {"notes": ["The plasma frequency is 3.68 eV in the ab plane and 2.07 along c, with a root mean square of 3.23. On their own k-mesh, these sums have 0.63 states per eV and atom at the Fermi level.", "The resistivity times λ is 13.9 × 10⁻¹⁶ Ω m² in the ab plane and 37.9 along c, with a harmonic mean of 17.6."]}, "run_times": {"this_property": ["r²SCAN single point with band energies, 2 runs (9 atoms, 360 k-points): 17 s (bands at 56 k-points) and 21 s (bands at 126 k-points) on 4 vCPUs (AMD EPYC).", "r²SCAN single point with band energies (9 atoms, 360 k-points, bands at 320 k-points): 20 s on 16 vCPUs (AMD EPYC).", "BoltzTraP2, band interpolation and Boltzmann transport, 2 runs (9 atoms, 4 bands): 4 s (56 irreducible k-points) and 4 s (126 irreducible k-points) on 4 vCPUs (AMD EPYC).", "Together these used 8.4 vCPU-minutes."]}}